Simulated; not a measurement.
{"formula": "Y10C3Bi4", "space_group": "I4/mmm", "property": "Bader charges", "method": {"name": "r²SCAN+rVV10, with Bader's analysis of the density", "program": "our DFT code", "known_error": "In our tests on over 100 crystals, our DFT code's and VASP's mean charges of an element differed by 0.01 e in the median, and by about 0.3 e at most, in perchlorates, where our DFT code's match a calculation with all the electrons."}, "notes": ["Sites are numbered by element in the order of the structure's list, and are given only where an element's atoms differ by 0.05 e or more.", "A Bader charge is not an oxidation state: in a salt it's usually smaller, and in an alloy it also counts how the atoms share the space.", "Our own script averages the atoms' charges, and gives any maximum of the density on a bond between two like atoms of a non-metal or metalloid to those atoms.", "Electrons between the atoms, as in an electride, count as an atom's unless the density has a maximum there.", "The values leave out spin–orbit coupling."], "structure": {"cell": {"a": 4.867, "c": 35.378}, "sites": [["Y", "4c", 0, 0.5, 0], ["Y", "4e", 0, 0, 0.069], ["Y", "4e", 0, 0, 0.2076], ["Y", "8g", 0, 0.5, 0.1369], ["C", "2a", 0, 0, 0], ["C", "4e", 0, 0, 0.14], ["Bi", "4e", 0, 0, 0.2984], ["Bi", "4e", 0, 0, 0.4313]], "relaxed_in": "r²SCAN+rVV10", "starting_structure": "a calculated one from the Alexandria database"}, "values": {"mean_charges_e": {"Y": 1.52, "C": -2.38, "Bi": -2.01}, "charges_of_unlike_sites_e": {"Y1": 1.49, "Y2": 1.45, "Y3": 1.62, "Y4": 1.52, "Bi1": -1.94, "Bi2": -2.09}, "mean_basin_volumes_Å3": {"Y": 17.4, "C": 18.9, "Bi": 47.0}}, "ground_state": {"method": "r²SCAN+rVV10", "program": "our DFT code", "energy_above_hull_meV_per_atom": 11, "magnetic_order": "none"}, "run_times": {"this_property": ["Our DFT code, r²SCAN+rVV10 single point with Bader charges (17 atoms, 200 k-points): 15 s on 16 vCPUs (AMD EPYC)."]}}